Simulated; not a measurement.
{"formula": "MgPd2F8", "space_group": "C2/m", "property": "infrared spectrum", "method": {"name": "r²SCAN, from the harmonic vibrations at Γ and the Born charges, with those charges from Berry phases, and with the electronic permittivity in HSE06", "program": "dft", "known_error": "In our tests of r²SCAN on 200 measured infrared and Raman lines of 41 crystals, half of the frequencies were within 1.6% and nine in ten within 7%, soft ones worst, but no intensity was compared with a measurement; none of those tests was on a magnet."}, "notes": ["In our tests HSE06's electronic permittivity was 5% below the measured one in MnO, and 7 to 25% below PBEsol+U's in four oxides.", "By symmetry, the optical modes are 9Ag + 6Bg, seen in Raman spectra alone; and 6Au + 9Bu, seen in infrared spectra alone.", "Only a few kinds of bond are examined in naming a mode's motion, so it may also stretch others.", "The magnetic order has less symmetry than the atoms, and the modes are averaged over its domains, so any splitting that it causes is left out.", "The lines are at their harmonic, transverse frequencies. Stability away from Γ wasn't calculated. Intensities are areas, averaged over directions and for a mole of the formula as it's written. A relative one has the largest as 100, and is null where symmetry forbids the line. Brackets give the direction of the field that is absorbed. Only the main shares of the kinetic energy are given.", "The remaining notes are on the crystal's structure and ground state.", "r²SCAN can choose the wrong magnetic order, or give one to a crystal that really has none."], "caution": "The crystal's structure or ground state is in some doubt; see the notes after the results.", "structure": {"cell": {"a": 9.028, "b": 6.631, "c": 4.541, "beta": 94.04}, "sites": [["Mg", "2a", 0, 0, 0], ["Pd", "4i", 0.3753, 0, 0.7499], ["F", "4i", 0.1622, 0, 0.7381], ["F", "4i", 0.404, 0, 0.2487], ["F", "8j", 0.1187, 0.2086, 0.2379]], "relaxed_in": "r²SCAN", "starting_structure": "a calculated one from the Alexandria database"}, "values": {"infrared_active_lines": 15, "strongest_line_cm-1": 563, "its_intensity_km_per_mol": 783, "total_intensity_km_per_mol": 3210, "highest_polar_longitudinal_frequency_cm-1": 667, "lines": [{"frequency_cm-1": 90, "symmetry": "Bg", "relative_intensity": null, "raman_active": true, "kinetic_energy": "F 100%"}, {"frequency_cm-1": 103, "symmetry": "Ag", "relative_intensity": null, "raman_active": true, "kinetic_energy": "F 53%, Pd 47%"}, {"frequency_cm-1": 117, "symmetry": "Bg", "relative_intensity": null, "raman_active": true, "kinetic_energy": "Pd 62%, F 38%"}, {"frequency_cm-1": 124, "symmetry": "Au (∥ b)", "relative_intensity": 0, "raman_active": false, "kinetic_energy": "F 99%"}, {"frequency_cm-1": 158, "symmetry": "Ag", "relative_intensity": null, "raman_active": true, "kinetic_energy": "Pd 86%"}, {"frequency_cm-1": 163, "symmetry": "Bu (⊥ b)", "relative_intensity": 1, "raman_active": false, "kinetic_energy": "F 61%, Pd 20%, Mg 19%"}, {"frequency_cm-1": 182, "symmetry": "Au (∥ b)", "relative_intensity": 0, "raman_active": false, "kinetic_energy": "F 93%"}, {"frequency_cm-1": 196, "symmetry": "Bg", "relative_intensity": null, "raman_active": true, "kinetic_energy": "F 99%"}, {"frequency_cm-1": 222, "symmetry": "Bu (⊥ b)", "relative_intensity": 0, "raman_active": false, "kinetic_energy": "F 65%, Mg 22%"}, {"frequency_cm-1": 227, "symmetry": "Ag", "relative_intensity": null, "raman_active": true, "kinetic_energy": "F 79%, Pd 21%"}, {"frequency_cm-1": 231, "symmetry": "Au (∥ b)", "relative_intensity": 14, "raman_active": false, "kinetic_energy": "F 79%, Mg 18%"}, {"frequency_cm-1": 237, "symmetry": "Bg", "relative_intensity": null, "raman_active": true, "kinetic_energy": "F 96%"}, {"frequency_cm-1": 248, "symmetry": "Bu (⊥ b)", "relative_intensity": 42, "raman_active": false, "kinetic_energy": "F 79%"}, {"frequency_cm-1": 251, "symmetry": "Bg", "relative_intensity": null, "raman_active": true, "kinetic_energy": "F 96%"}, {"frequency_cm-1": 269, "symmetry": "Ag", "relative_intensity": null, "raman_active": true, "kinetic_energy": "F 94%"}, {"frequency_cm-1": 269, "symmetry": "Au (∥ b)", "relative_intensity": 0, "raman_active": false, "kinetic_energy": "F 93%"}, {"frequency_cm-1": 284, "symmetry": "Bu (⊥ b)", "relative_intensity": 58, "raman_active": false, "kinetic_energy": "F 75%", "motion": "stretches Pd–F"}, {"frequency_cm-1": 301, "symmetry": "Ag", "relative_intensity": null, "raman_active": true, "kinetic_energy": "F 93%"}, {"frequency_cm-1": 342, "symmetry": "Ag", "relative_intensity": null, "raman_active": true, "kinetic_energy": "F 94%"}, {"frequency_cm-1": 344, "symmetry": "Au (∥ b)", "relative_intensity": 41, "raman_active": false, "kinetic_energy": "Mg 69%, F 24%", "motion": "stretches Mg–F"}, {"frequency_cm-1": 348, "symmetry": "Bu (⊥ b)", "relative_intensity": 29, "raman_active": false, "kinetic_energy": "Mg 54%, F 44%", "motion": "stretches Mg–F"}, {"frequency_cm-1": 394, "symmetry": "Bu (⊥ b)", "relative_intensity": 27, "raman_active": false, "kinetic_energy": "F 50%, Mg 50%", "motion": "stretches Mg–F"}, {"frequency_cm-1": 451, "symmetry": "Ag", "relative_intensity": null, "raman_active": true, "kinetic_energy": "F 93%", "motion": "stretches Pd–F"}, {"frequency_cm-1": 471, "symmetry": "Bu (⊥ b)", "relative_intensity": 2, "raman_active": false, "kinetic_energy": "F 72%", "motion": "stretches Pd–F"}, {"frequency_cm-1": 530, "symmetry": "Ag", "relative_intensity": null, "raman_active": true, "kinetic_energy": "F 90%", "motion": "stretches Pd–F"}, {"frequency_cm-1": 555, "symmetry": "Bu (⊥ b)", "relative_intensity": 25, "raman_active": false, "kinetic_energy": "F 92%", "motion": "stretches Pd–F"}, {"frequency_cm-1": 558, "symmetry": "Bg", "relative_intensity": null, "raman_active": true, "kinetic_energy": "F 72%, Pd 28%", "motion": "stretches Pd–F"}, {"frequency_cm-1": 563, "symmetry": "Au (∥ b)", "relative_intensity": 100, "raman_active": false, "kinetic_energy": "F 73%, Pd 27%", "motion": "stretches Pd–F"}, {"frequency_cm-1": 589, "symmetry": "Bu (⊥ b)", "relative_intensity": 69, "raman_active": false, "kinetic_energy": "F 86%", "motion": "stretches Pd–F and Mg–F"}, {"frequency_cm-1": 611, "symmetry": "Ag", "relative_intensity": null, "raman_active": true, "kinetic_energy": "F 91%", "motion": "stretches Pd–F"}]}, "ground_state": {"method": "r²SCAN", "program": "dft", "energy_above_hull_meV_per_atom": 79, "magnetic_order": "antiferromagnetic", "kind_of_order_is_decided_in_this_method": false}, "notes_on_the_results": {"notes": ["The Born charges, as means over directions and each element's atoms, are 2.55 for Mg, 2.86 for Pd and −1.03 for F. A line's dipole needn't follow from the mean Born charges, since their principal values run from 1.86 to 3.02 for Mg and from −2.35 to −0.20 for F.", "The remaining notes are on the crystal's structure and ground state.", "The magnetic order is undecided, since a start with parallel spins from this structure ends lower.", "Relaxed from the crystal's structure, a start with parallel spins ends as low or lower, so the magnetic order is in doubt.", "Without a U, the gap in r²SCAN of a compound with moments on an open d shell can be several times too narrow."]}, "run_times": {"this_property": ["r²SCAN finite-difference Γ-point phonons with their ground state (22 atoms, 96 k-points, spin-polarised): 12 min on 16 vCPUs (Intel Xeon).", "r²SCAN single point with Berry-phase polarisation, 34 runs (22 atoms, 210 k-points, spin-polarised): 25 s to 1.9 min each on 16 vCPUs (Intel Xeon), summing to 48 min.", "HSE06 single point (22 atoms, 36 k-points, spin-polarised): 59 s on 16 vCPUs (Intel Xeon).", "HSE06 DFPT permittivity and Born charges with their ground state (22 atoms, 36 k-points, further k-points of its own for the field's response, spin-polarised): 20 min on 32 vCPUs (Intel Xeon).", "Together these used 27 vCPU-hours."]}}